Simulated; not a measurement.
{"formula": "Mn2Ga5", "space_group": "P4/mbm", "property": "core-level shift in X-ray photoemission", "of": {"line": "Mn 2p", "reference": "ferromagnetic MnP, in space group 62"}, "method": {"name": "r²SCAN without spin–orbit coupling, with a core electron lifted to the Fermi level on one atom in a supercell of 42 atoms, and the valence electrons relaxed (ΔSCF). Our own script subtracts the reference crystal's result", "program": "VASP 6.6.1", "known_error": "Our only tests on magnets were ten lines of Fe, Co, Ni, NiO, Co₃Sn₂S₂, CuBi₂O₄ and VN (to which r²SCAN gives moments), of which divalent Cu's lay 1.5 eV below the measured one, and the others from 0.7 below to 0.4 above, while in ionic oxides without moments most lines were about 1 eV too high."}, "notes": ["A positive shift is a higher binding energy than the reference's. The initial-state part is from the level's depth in the ground state, and the screening part is positive where the hole is screened less well than in the reference. Satellites, vibrations and surfaces are left out.", "The level's depth is from the crystal's own cell, and the screening part from two runs of the supercell with the same settings, with the hole and without. There the hole's atom is a species of its own, and the others may have softer PAW files.", "The reference was calculated at its measured structure.", "The remaining notes are on the crystal's structure and ground state.", "r²SCAN can give a metal moments that are too large, or that the real one lacks, and can choose the wrong order."], "caution": "The crystal's structure or ground state is in some doubt; see the notes after the results.", "values": {"binding_energy_from_the_fermi_level_eV": 638.42, "binding_energy_shift_eV": -0.28, "initial_state_part_eV": -0.56, "screening_part_eV": 0.28, "counted_from": "the Fermi level", "reference_counted_from": "the Fermi level"}, "structure": {"cell": {"a": 8.781, "c": 2.696}, "sites": [["Mn", "4g", 0.1793, 0.6793, 0], ["Ga", "2c", 0, 0.5, 0.5], ["Ga", "8j", 0.0639, 0.2064, 0.5]], "relaxed_in": "r²SCAN", "starting_structure": "a measured one from the Crystallography Open Database"}, "ground_state": {"method": "r²SCAN", "program": "our DFT code", "energy_above_hull_meV_per_atom": 18, "magnetic_order": "ferromagnetic", "kind_of_order_is_decided_in_this_method": false}, "notes_on_the_results": {"notes": ["The spins were started in the crystal's ferromagnetic order. The calculated moment on Mn, if it is real, would split the line into a multiplet. That is left out, since the level is averaged over both spins, so a spectrum's tallest peak may lie elsewhere. The hole changes its atom's valence moment from 2.8 to 2.4 μB. A real line then has satellites, and this is the energy of its best screened part.", "In the reference, the hole changes its atom's moment from 1.9 to 0.3 μB, which is part of the screening there.", "The remaining notes are on the crystal's structure and ground state.", "The magnetic order is undecided, since the lowest states are too close to rank with confidence."]}, "run_times": {"this_property": ["VASP, r²SCAN ground state with its core levels, 2 runs (spin-polarised): 4.5 min (8 atoms, 896 k-points) and 80 min (14 atoms, 450 k-points) on 16 vCPUs.", "VASP, r²SCAN ΔSCF core-level binding energy from a ground state and a core-hole run, 2 runs (spin-polarised): 17 min (42 atoms, 36 k-points) and 39 min (32 atoms, 4×4×4 k-mesh) on 16 vCPUs.", "Together these used 37 vCPU-hours.", "Its runs, timed or not, include those on its reference."]}}